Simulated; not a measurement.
{"formula": "La2O2Se", "space_group": "P-3m1", "property": "point defect", "of": {"defect": "La vacancy"}, "method": {"name": "r²SCAN supercell at one k-point, searched from several starting structures in PBEsol, corrected for its size, and set against HSE06's band edges", "program": "VASP 6.6.1, with our DFT code for the band edges and the permittivity, and pydefect 0.10.1 for the correction", "known_error": "This sort of defect wasn't checked systematically, but donors' levels deeper than 0.1 eV were 0.4 eV from measured ones on average, and anion vacancies' 0.6 eV, and localised holes were up to 0.8 eV too deep; formation energies were 0.5 eV off for Schottky and Frenkel pairs, nearly all in halides, and a like calculation of neutral oxygen vacancies was 0.8 eV off."}, "notes": ["Charges from +1 to −3 were calculated, in a supercell of 50 atoms whose images lie 10.1 Å apart. There, at one mean-value k-point, away from Γ, VASP relaxed 29 defect structures with PBEsol, and then, with r²SCAN, the best at each charge that the defect held. A relaxation stops, often at its first step in the second functional, once it is predicted to gain under 4 meV more in the first or 8 meV in the second, and that gain is counted. One that runs out of steps may have up to 50 meV left. The size correction (after Kumagai and Oba) uses a static permittivity of 15.7 to 16.2 by axis.", "At a charge of −1 or above, the vacancy's holes can bond the anions around it in many ways. So further starting structures brought those anions together, or moved one towards the empty site. The most promising new structures, if any, were also relaxed in r²SCAN, and count where it finds them clearly lower. A still lower one isn't ruled out. Much of the conduction-band bottom lies on La, whose 4f levels r²SCAN misplaces, so the defect's levels are less sure than usual.", "The remaining notes are on the crystal's structure and ground state.", "The gap in r²SCAN is typically 20 to 30% too narrow, by our tests."], "caution": "Some of these results are doubtful; see the notes after them.", "values": {"host_band_gap_eV": 3.38, "stable_charges": [1, -2, -3], "transition_levels": [{"charges": "+1/-2", "above_valence_band_eV": 0.88, "below_conduction_band_eV": 2.5}, {"charges": "-2/-3", "above_valence_band_eV": 0.99, "below_conduction_band_eV": 2.4, "kind": "hole localised at the defect"}], "formation_energy_with_fermi_level_at_valence_band_top_eV": {"+1": 2.9, "0": 4.08, "-1": 4.77, "-2": 5.54, "-3": 6.53}, "formation_energy_with_fermi_level_in_mid_gap_eV": 1.45, "growth_for_these_energies": {"favours_the_defect": "most", "chemical_potentials_from_elements_at_0_K_eV": {"La": -6.37}, "in_equilibrium_with": ["solid La₂O₃ from the Materials Project", "solid La₄O₄Se₃ from the Materials Project"]}, "opposite_growth": {"chemical_potentials_from_elements_at_0_K_eV": {"La": 0.0}, "in_equilibrium_with": ["elemental La"], "adds_to_formation_energy_eV": 6.37}, "unpaired_electrons": {"+1": 0, "-2": 1, "-3": 0}, "capture_of_a_carrier": {"charge_before": 1, "captures": "electron", "zero_phonon_line_eV": 2.2, "relaxation_energy_eV": 1.1, "mean_phonon_energy_meV": 22, "huang_rhys_factor": 49.4, "classical_barrier_to_nonradiative_capture_eV": 0.27, "emission_peak_if_radiative_eV": 1.1, "emission_width_at_300_K_eV": 0.58}}, "structure": {"cell": {"a": 4.093, "c": 7.172}, "sites": [["La", "2d", "1/3", "2/3", 0.2885], ["O", "2d", "1/3", "2/3", 0.6236], ["Se", "1a", 0, 0, 0]], "relaxed_in": "r²SCAN", "starting_structure": "a measured one from the Crystallography Open Database"}, "ground_state": {"method": "r²SCAN", "program": "our DFT code", "energy_above_hull_meV_per_atom": 0, "magnetic_order": "none"}, "notes_on_the_results": {"notes": ["Aligned by the mean electrostatic potential, HSE06's valence-band top lies 0.31 eV below r²SCAN's, and its conduction-band bottom 0.30 eV above r²SCAN's, whose gap is 2.77 eV with the supercell's settings. Unless it is said below, a deep level stays put while those edges move, so its depth changes by that edge's shift.", "The level (+1/−2) takes more than one electron at once (negative U), and there the charge 0 lies 0.30 eV higher and −1 lies 0.11 eV higher. At the level (−2/−3) the hole is localised on a pair of Se that were 4.08 Å apart. Its energy is taken from the orbital that it empties, in the distorted cell with that orbital filled, since r²SCAN would spread it out, and moves with the valence-band top from r²SCAN to HSE06.", "At a charge of −3, its 4 nearest O (at first 2.40 to 2.45 Å away) move by 0.2 to 0.5 Å outwards. At a charge of +1, one Se atom nearby moves 2.4 Å towards the site, and then has 2 Se at 2.37 Å. At a charge of −2 the defect has the localised hole. It is shared by two Se, which close from 4.08 to 3.84 Å and hold 36% of its orbital each.", "At a charge of −1 it or the atoms near it can rearrange, but the best such structure that was found misses being stable by 0.11 eV where it comes nearest: one Se atom nearby moves 1.0 Å towards the site, and then has 1 Se at 2.42 Å, while one other Se atom moves 0.9 Å towards the site.", "At a charge of +1 the defect can capture an electron from the conduction-band bottom, which frees 2.20 eV. The atoms then move, by 6.9 amu^½ Å in mass-weighted distance, and give 1.10 eV to phonons, so the emission peaks at 1.10 eV. Of that relaxation, 0.24 eV is the correction for the cell's size, mostly for the ions' polarisation beyond it. The motion and its forces are only those within the cell. By the forces that set off that motion, the phonons' mean energy is 22 meV, and so the Huang–Rhys factor is 49. That makes the band 0.37 eV wide at half its height in the cold, and 0.58 eV at 300 K. The two states' parabolas cross 0.27 eV up, which is the classical barrier to capture without light. Any error in HSE06's gap passes into these energies. This capture is at the level (+1/0), 1.18 eV above the valence-band top and 2.20 eV below the conduction-band bottom. That isn't among the levels above, since the state at a charge of 0 misses being stable by 0.30 eV where it comes nearest. In that state, with one unpaired electron and 85% of the atoms' spin on two Se, one Se atom nearby moves 1.8 Å towards the site, and then has 1 Se at 2.36 Å. Stiff modes rule the phonons' mean energy, so the Huang–Rhys factor is a lower bound. In our tests in GaN, this method's emission peaks were 0.15 to 0.9 eV too low.", "O₂ is taken as no richer than at 1000 K and 1 bar, and all else is at 0 K. With the Fermi level less than 1.21 eV below the conduction-band bottom its energy is below zero, so it would form until it had pushed the Fermi level back.", "The size correction reaches 2.2 eV, so the energy at a charge of −3 is less sure. Only the nearest neighbours are listed, so longer bonds may be left out. HSE06 often makes so wide a gap too narrow, by a few tenths of an eV or, in the widest, by over 2 eV, so levels may lie further from one edge or both than is given, and one just inside the true gap may be missed. The edges' error also passes into the formation energies of charged states, and of those with a shallow or localised carrier."]}, "run_times": {"this_property": ["Our DFT code, r²SCAN single point (5 atoms, 144 k-points): 4 s on 4 vCPUs (Intel Xeon 6975P-C).", "Our DFT code, HSE06 single point (5 atoms, 144 k-points): 18 s on 16 vCPUs (AMD EPYC).", "Our DFT code, r²SCAN single point with band energies (5 atoms, 196 k-points, bands at 4 k-points): 6 s on 4 vCPUs (Intel Xeon Platinum 8375C).", "Our DFT code, r²SCAN DFPT Γ-point phonons, permittivity and Born charges with their ground state (5 atoms, 196 k-points, further k-points of its own for the field's response): 12 s on 16 vCPUs (AMD EPYC).", "pydefect, finite-size charge corrections, 40 runs: 2 to 4 s each on 4 vCPUs, summing to 92 s.", "Its runs, timed or not, include those on the perfect crystal, and any on an element, but not those behind its hull of competing phases."]}}